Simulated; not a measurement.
{"formula": "SrTa2Nb2O6", "space_group": "P4/mmm", "property": "electric field gradients and quadrupole couplings", "method": {"name": "r²SCAN", "program": "dft", "known_error": "In our tests on 74 crystals, 83 quadrupole couplings of various elements lay typically 10% from the measured ones, and within 25% four times in five, though small ones can be far off."}, "notes": ["The gradients are for atoms at rest. Vzz is the tensor's principal value of largest size. A coupling is the size of eQVzz/h, for the isotope's tabulated quadrupole moment Q (Stone, IAEA, INDC(NDS)-0833, 2021). A site's number counts its element's sites in the structure's order.", "Spin–orbit coupling is left out, which can move the gradients at and beside Ta. In our tests it moved some heavy elements' by next to nothing, and Bi's in Bi₂Se₃ by over half."], "caution": "Some of these results are doubtful; see the notes after them.", "structure": {"cell": {"a": 4.161, "c": 8.077}, "sites": [["Sr", "1a", 0, 0, 0], ["Ta", "2h", 0.5, 0.5, 0.2514], ["Nb", "2e", 0, 0.5, 0.5], ["O", "1b", 0, 0, 0.5], ["O", "1c", 0.5, 0.5, 0], ["O", "4i", 0, 0.5, 0.2332]], "relaxed_in": "r²SCAN", "starting_structure": "a calculated one, made by putting other elements into a structure from the Materials Project or the Crystallography Open Database and relaxing it with the learned potential PET-OMat"}, "values": {"sites": {"Sr": {"Vzz_1e21_V_per_m2": 0.04, "asymmetry": 0.0, "isotope": "87Sr", "quadrupole_coupling_size_MHz": 0.321, "highest_NQR_line_MHz": 0.054}, "Ta": {"Vzz_1e21_V_per_m2": -27.4, "asymmetry": 0.0, "isotope": "181Ta", "quadrupole_coupling_size_MHz": 2097, "highest_NQR_line_MHz": 449}, "Nb": {"Vzz_1e21_V_per_m2": -19.1, "asymmetry": 0.1, "Vzz_axis": "at right angles to c", "isotope": "93Nb", "quadrupole_coupling_size_MHz": 148, "highest_NQR_line_MHz": 24.6}, "O1": {"Vzz_1e21_V_per_m2": -0.59, "asymmetry": 0.0, "isotope": "17O", "quadrupole_coupling_size_MHz": 0.366, "highest_NQR_line_MHz": 0.11}, "O2": {"Vzz_1e21_V_per_m2": 3.53, "asymmetry": 0.0, "isotope": "17O", "quadrupole_coupling_size_MHz": 2.18, "highest_NQR_line_MHz": 0.655}, "O3": {"Vzz_1e21_V_per_m2": 1.27, "asymmetry": 0.01, "isotope": "17O", "quadrupole_coupling_size_MHz": 0.784, "highest_NQR_line_MHz": 0.235}}}, "ground_state": {"method": "r²SCAN", "program": "dft", "energy_above_hull_meV_per_atom": 37, "magnetic_order": "none"}, "notes_on_the_results": {"notes": ["Among the atoms of Nb, Vzz lies along 2 different directions.", "By Löwdin's projections, Nb's d orbitals hold 3.97 electrons, and dxy + dx²−y² − (dxz + dyz)/2 − dz² is −1.02, with z along the axis of Vzz. These counts move charge from anions to cations, so they compare only between sites with like neighbours, and to about 0.03 electron. A positive imbalance makes Vzz more positive, but uneven p orbitals, which aren't counted, often outweigh it.", "At Sr, Ta, O1, O2 and O3, a coarser mesh of k-points may change the gradient by up to a quarter, or by 0.04 × 10²¹ V/m² where it is small."]}, "run_times": {"this_property": ["r²SCAN single point with electric field gradients (11 atoms, 1,280 k-points): 9 s on 16 vCPUs (AMD EPYC).", "r²SCAN single point with electric field gradients (11 atoms, 600 k-points): 14 s on 4 vCPUs (AMD EPYC).", "r²SCAN single point (11 atoms, 600 k-points): 18 s on 4 vCPUs (AMD EPYC).", "Together these used 4.5 vCPU-minutes."]}}